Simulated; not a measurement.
{"formula": "NbOI2", "space_group": "C2", "property": "dielectric response", "method": {"name": "r²SCAN perturbation theory for the field, and r²SCAN+rVV10 finite displacements for the vibrations, at 0 K", "program": "dft", "known_error": "In our tests against measurements, in r²SCAN, electronic permittivities over 5, in transition metals' compounds, were typically 16% too high (12 crystals), and static ones under 20 in those compounds were 13% off (10, mostly measured at room temperature)."}, "notes": ["In our tests on crystals that have gaps under 1.5 eV and no Pb or Bi, the electronic permittivity was up to 40% off.", "The indices and the reflectance, at normal incidence, hold well below the gap and above the vibrations, and the polarisability is by Clausius and Mossotti's relation. A single permittivity is a mean over directions, and the single index and the reflectance follow from the mean electronic permittivity. The principal indices are listed lowest first, and the birefringence is their spread.", "Tensors have x along a and y in the plane of a and b, and a Born tensor is that of the atom at its site's listed position, with a row for each direction of the field. An element's sites are numbered in the structure's order.", "The listed frequencies are harmonic, at Γ and transverse, with each degenerate set given once. Stability away from Γ wasn't calculated.", "The static permittivity is for a cell that keeps its shape, so it leaves out any part from a piezoelectric strain.", "The values leave out spin–orbit coupling."], "caution": "Some of these results are doubtful; see the notes after them.", "values": {"static_permittivity": 13.7, "electronic_permittivity": 6.85, "ionic_permittivity": 6.9, "refractive_index": 2.62, "principal_refractive_indices": [2.323, 2.54, 2.948], "birefringence": 0.625, "reflectance_below_the_gap": 0.2, "electronic_polarisability_Å3_per_formula_unit": 17.1, "static_permittivity_tensor": [[6.55, 0, -1.79], [0, 21.9, 0], [-1.79, 0, 12.8]], "electronic_permittivity_tensor": [[5.61, 0, -0.81], [0, 6.45, 0], [-0.81, 0, 8.48]], "born_charges_e": [{"site": "Nb", "mean": 4.8, "tensor": [[2.33, 0.07, -0.4], [0.02, 8.36, -0.03], [-0.41, -0.27, 3.72]]}, {"site": "O", "mean": -3.48, "tensor": [[-0.9, -0.08, 0.16], [-0.02, -8.08, 0.06], [0.17, 0.27, -1.46]]}, {"site": "I1", "mean": -0.9, "tensor": [[-0.64, 0.02, 0.3], [0, -0.23, 0], [0.32, 0, -1.82]]}, {"site": "I2", "mean": -0.43, "tensor": [[-0.79, 0.04, -0.06], [0.05, -0.05, 0.01], [-0.07, 0.02, -0.44]]}], "infrared_active_frequencies_cm-1": [55, 61, 68, 83, 95, 95, 102, 108, 115, 134, 142, 164, 200, 211, 218, 224, 225, 264, 271, 459, 463], "permittivity_that_each_adds": [0.0, 0.07, 0.0, 0.0, 1.67, 0.03, 0.02, 0.0, 0.01, 0.11, 0.03, 0.95, 0.0, 0.0, 0.45, 0.0, 0.0, 0.0, 0.22, 0.01, 3.34], "other_optical_frequencies_cm-1": [], "highest_polar_longitudinal_frequency_cm-1": 742}, "measured": ["Measured: highest zone-centre phonon 612 cm⁻¹ (Raman)."], "structure": {"cell": {"a": 15.341, "b": 3.898, "c": 7.527, "beta": 105.36}, "sites": [["Nb", "4c", 0.0005, 0, 0.2924], ["O", "4c", 0.0008, 0.4703, 0.2877], ["I", "4c", 0.1275, 0.9622, 0.0677], ["I", "4c", 0.1546, 0.9665, 0.5856]], "relaxed_in": "r²SCAN+rVV10", "starting_structure": "a calculated one from the Materials Project"}, "ground_state": {"method": "r²SCAN+rVV10", "program": "dft", "energy_above_hull_meV_per_atom": 0, "magnetic_order": "none"}, "notes_on_the_results": {"notes": ["Light that passes straight through the layers has indices of 2.540 and 2.948, which differ by 0.408. The least direct gap is only 1.09 eV in r²SCAN+rVV10, whose gaps are usually too narrow, so the electronic permittivity and the figures that grow with it may be too large. In our tests r²SCAN's ε∞ was 7% above measurement in GaAs, but 29% in Cu₂O, whose band edge has d states.", "For a field straight across the layers the static permittivity is 6.08. Of the 6.90 that the ions add to the mean permittivity, 3.34 comes from the vibration at 463 cm⁻¹ (kinetic energy 92% O), 1.67 from that at 95 cm⁻¹ (63% Nb and 33% I) and 0.95 from that at 164 cm⁻¹ (73% Nb and 27% I). The polar vibrations' mean frequency, weighted by what each adds and taken over inverse squares, is 161 cm⁻¹. That leaves out those under 95 cm⁻¹, which together add only 0.08.", "The lowest optical vibration's kinetic energy is 100% I, and the highest one's 92% O.", "The remaining notes are on the crystal's structure and ground state.", "At its size, the gap in r²SCAN+rVV10 is typically 20 to 40% too narrow, by our tests, and can be under half the real one."]}, "run_times": {"this_property": ["r²SCAN+rVV10 finite-difference Γ-point phonons with their ground state (8 atoms, 96 k-points): 1.7 min on 16 vCPUs (AMD EPYC).", "r²SCAN DFPT permittivity and Born charges with their ground state (8 atoms, 96 k-points, further k-points of its own for the field's response): 34 s on 16 vCPUs (AMD EPYC).", "Together these used 37 vCPU-minutes."]}}